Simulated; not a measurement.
{"formula": "BiSbTe3", "space_group": "P2/m", "property": "a dopant's or impurity's charge states, levels and formation energy", "of": {"defect": "C on Sb's site"}, "series": ["Guests on Sb's site in BiSbTe3 (P2/m)", "C on Sb's site in different crystals"], "results": {"r²SCAN+rVV10": {"method": {"name": "r²SCAN+rVV10 supercell at one k-point, searched from several starting structures in PBEsol, corrected for its size, and set against HSE06's band edges, with the energies of the states that are stable or nearly so from a larger supercell of 100 atoms at four k-points", "program": "VASP 6.6.1 for the supercells and the alignment of the band edges, and our DFT code for the host's permittivities, gap in HSE06 and competing phases, with our own scripts for the search, the relaxations and the size correction", "known_error": "As it's run here, 23 levels of single acceptors were 0.20 eV from measured ones on average, or 48% of their mean depth, and mostly too deep. It gave no value for 1 more, which may be the harder ones. For impurities of all sorts it missed our pass mark in Ge, since it lacked over a fifth of the levels and it often mistook the change from one guest to another: 29 levels were 24% of the gap off on average, and mostly too high. The tests of the method as it's run here weren't blind: the calculation, and our rules for which values count, were refined after results on those cases had been seen, though nothing was fitted to them. With earlier builds and no larger supercell, a blind test missed our pass mark on 15 acceptors, whose depths were 0.20 eV from measured ones on average (75% of the mean depth), and mostly too large. Formation energies were checked only for 8 interstitial 3d metals in Si, and were 0.43 eV (16%) from measured ones on average, and mostly too low.", "formation_energies": "They are VASP's, all raised by 0.03 eV, which is our DFT code's difference from it on single points at a charge of 0, each with its own elements. That is because VASP's PAW files here are lighter."}, "values": {"host_band_gap_in_HSE06_eV": 0.6, "stable_charges": [1, 0, -1], "transition_levels": [{"charges": "+1/0", "above_valence_band_eV": 0.25, "below_conduction_band_eV": 0.35}, {"charges": "0/-1", "above_valence_band_eV": 0.41, "below_conduction_band_eV": 0.19}], "formation_energy_with_fermi_level_at_valence_band_top_eV": {"+1": 3.83, "0": 4.08, "-1": 4.5}, "formation_energy_with_fermi_level_in_mid_gap_eV": 4.08, "growth_for_these_energies": {"favours_the_defect": "most", "chemical_potentials_from_elements_at_0_K_eV": {"C": 0.0, "Sb": -0.33}, "in_equilibrium_with": ["elemental C", "elemental Te", "solid Sb₂Te₃ from the Materials Project"]}, "unpaired_electrons": {"+1": 0, "0": 1, "-1": 0}, "capture_of_a_carrier": {"check_of_the_relaxation_energy": {"method": "r²SCAN+rVV10 in VASP, on its own structures, corrected for each cell's size", "in_the_first_supercell_at_one_k_point_eV": 0.33, "in_100_atoms_with_four_k_points_eV": 0.37, "doubt": "With the atoms held in the first supercell, that method's carrier may be mixed with its band, so that value isn't settled."}, "charge_before": -1, "captures": "hole", "zero_phonon_line_eV": 0.41, "relaxation_energy_eV": null, "mean_phonon_energy_meV": null, "huang_rhys_factor": null, "classical_barrier_to_nonradiative_capture_eV": null, "emission_peak_if_radiative_eV": null, "emission_width_at_300_K_eV": null}}, "bader_charges": {"method": "Bader's partition of r²SCAN+rVV10's density in our DFT code, on VASP's structures and spins, in units of e. They are usually much smaller than formal charges.", "by_the_cell's_charge": {"+1": {"guest": -0.99, "atom_that_it_replaces": 0.6, "nearest_neighbours": [{"element": "Te", "count": 3, "mean_charge": 0.19, "in_the_perfect_crystal": -0.38}]}, "0": {"guest": -1.0, "atom_that_it_replaces": 0.6, "nearest_neighbours": [{"element": "Te", "count": 3, "mean_charge": 0.15, "in_the_perfect_crystal": -0.38}]}, "−1": {"guest": -0.76, "atom_that_it_replaces": 0.6, "nearest_neighbours": [{"element": "Te", "count": 3, "mean_charge": -0.02, "in_the_perfect_crystal": -0.38}]}}}, "second_code": {"method": "Our DFT code repeated the stable states in r²SCAN+rVV10 as single points on VASP's structures and spins, with its own PAW files and its own energies of the elements. It then searched each for a lower electronic state, with the spin free and the atoms held. The structures, the band edges, any change in a larger supercell and any hydrogen-like estimate are taken from the first calculation, so those aren't checked.", "levels_above_valence_band": {"(+1/0)": {"VASP_eV": 0.25, "dft_eV": 0.26, "difference_as_percent_of_the_gap": 1.5}, "(0/−1)": {"VASP_eV": 0.41, "dft_eV": 0.42, "difference_as_percent_of_the_gap": 2.0}}, "formation_energy_from_the_elements_in_mid_gap": {"VASP_eV": 4.38, "dft_eV": 4.41, "difference_as_percent": 0.7}, "search_by_charge": {"+1": "It found no state more than 0.05 eV lower.", "0": "It found no state more than 0.05 eV lower.", "−1": "It found no state more than 0.05 eV lower."}}, "g0w0": {"method": "Our DFT code ran G₀W₀ from r²SCAN, without spin–orbit coupling, on the host's own cell, with a k-mesh of 4×2×2, and on the defect's closed shells, with the supercell's 50 sites and one k-point. A closed shell's quasiparticle gives the level with the atoms held, and our own code corrects that for the cell's size, taking its charge as a point. VASP's energy of the relaxation that follows is added where an electron leaves, and subtracted where one arrives. A level that takes several electrons at once is the mean of its steps. These levels weren't converged in the cell's size or checked against measurements, and a d or f level can depend strongly on the functional from which G₀W₀ starts.", "host's_gap_eV": 0.57, "levels": {"(+1/0)": {"r²SCAN+rVV10's_level_as_percent_of_HSE06's_gap": 42, "G₀W₀'s_level_above_its_valence_band_eV": 0.28, "as_percent_of_its_gap": 49, "steps": [{"from_charge": 1, "to_charge": 0, "G₀W₀'s_level_with_the_atoms_held_eV": 0.51, "r²SCAN+rVV10's_relaxation_energy_eV": 0.09, "change_in_a_larger_supercell_eV": -0.13}]}, "(0/−1)": {"r²SCAN+rVV10's_level_as_percent_of_HSE06's_gap": 68, "G₀W₀'s_level_above_its_valence_band_eV": 0.35, "as_percent_of_its_gap": 61, "steps": [{"from_charge": -1, "to_charge": 0, "G₀W₀'s_level_with_the_atoms_held_eV": 0.05, "r²SCAN+rVV10's_relaxation_energy_eV": 0.33, "change_in_a_larger_supercell_eV": -0.03, "doubt": "With the atoms held in the first supercell, the carrier may be mixed with its band, so this relaxation energy isn't settled, and the level is less sure."}]}}}}, "HSE06": {"method": {"name": "HSE06 supercell at one k-point, with the atoms relaxed from where r²SCAN+rVV10 left them after a search in PBEsol, and corrected for its size, with r²SCAN+rVV10's changes of energy in a larger supercell of 100 atoms at four k-points", "program": "Our DFT code, after the semilocal runs in VASP 6.6.1, with our own scripts for the search, the relaxations and the size correction", "known_error": "As it's run here, 22 levels of single acceptors were 0.12 eV from measured ones on average, or 29% of their mean depth. It gave no value for 2 more, which may be the harder ones. For impurities of all sorts it missed our pass mark in Ge, since it lacked over a fifth of the levels and it often mistook the change from one guest to another: 30 levels were 24% of the gap off on average, and mostly too high. The tests of the method as it's run here weren't blind: the calculation, and our rules for which values count, were refined after results on those cases had been seen, though nothing was fitted to them."}, "values": {"host_band_gap_eV": 0.63, "stable_charges": [1, 0, -1], "transition_levels": [{"charges": "+1/0", "above_valence_band_eV": 0.31, "below_conduction_band_eV": 0.33}, {"charges": "0/-1", "above_valence_band_eV": 0.52, "below_conduction_band_eV": 0.12}]}}, "DD-RSH-CAM": {"method": {"name": "DD-RSH-CAM supercell at one k-point, with the atoms relaxed from where r²SCAN+rVV10 left them after a search in PBEsol, and corrected for its size, with r²SCAN+rVV10's changes of energy in a larger supercell of 100 atoms at four k-points", "program": "Our DFT code, after the semilocal runs in VASP 6.6.1, with our own scripts for the search, the relaxations and the size correction", "known_error": "As it's run here, 20 levels of single acceptors were 0.53 eV from measured ones on average, or 122% of their mean depth, and mostly too deep. We count that as a miss. It gave no value for 4 more, which may be the harder ones. For impurities of all sorts it missed our pass mark in Ge, since it lacked over a fifth of the levels and it often mistook the change from one guest to another: 30 levels were 23% of the gap off on average, and mostly too high. The tests of the method as it's run here weren't blind: the calculation, and our rules for which values count, were refined after results on those cases had been seen, though nothing was fitted to them."}, "values": {"host_band_gap_eV": 0.47, "stable_charges": [1, 0, -1], "transition_levels": [{"charges": "+1/0", "above_valence_band_eV": 0.17, "below_conduction_band_eV": 0.3}, {"charges": "0/-1", "above_valence_band_eV": 0.31, "below_conduction_band_eV": 0.16}], "capture_of_a_carrier": {"check_of_the_relaxation_energy": {"method": "r²SCAN+rVV10 in VASP, on its own structures, corrected for each cell's size", "in_the_first_supercell_at_one_k_point_eV": 0.33, "in_100_atoms_with_four_k_points_eV": 0.37, "doubt": "With the atoms held in the first supercell, that method's carrier may be mixed with its band, so that value isn't settled."}, "charge_before": -1, "captures": "hole", "zero_phonon_line_eV": 0.31, "relaxation_energy_eV": null, "mean_phonon_energy_meV": null, "huang_rhys_factor": null, "classical_barrier_to_nonradiative_capture_eV": null, "emission_peak_if_radiative_eV": null, "emission_width_at_300_K_eV": null}}}}, "agreement": "The functionals r²SCAN+rVV10, HSE06 and DD-RSH-CAM agree that this defect can turn positive (a donor level) or negative (an acceptor level), and that it is stable at a charge of +1, 0 and −1. A level counts here however deep it is, and needn't dope the crystal. Of the levels that can be compared, (0/−1) differs most: r²SCAN+rVV10, HSE06 and DD-RSH-CAM put it 68%, 83% and 66% of the way up their gaps, and differ by 17% of the gap. These results aren't independent: the hybrids start from r²SCAN+rVV10's structures and spins, or from each other's, and try no other charge, and r²SCAN+rVV10 takes HSE06's band edges.", "formation_energy_from_the_elements_in_mid_gap": {"about": "The guest comes from its element at 0 K, and any atom that it replaces returns to its own, so no compound limits their chemical potentials. The Fermi level is in the middle of HSE06's gap, and each method has its own lowest charge there. The elements have r²SCAN's structures and magnetic orders in each method, but for weak moments and moves worth under 0.05 eV, and any change that r²SCAN found in a larger supercell is added in each. Unless it's noted otherwise, the r²SCAN and rev-vdW-DF2 values are VASP's, shifted by our DFT code's difference from it on single points in r²SCAN. The HSE06 value comes from the same code and supercells as its levels, with no dispersion forces. The rev-vdW-DF2 value comes from single points in VASP on r²SCAN's structures and spins, at each charge within 0.5 eV of the lowest in r²SCAN. HSE06's and rev-vdW-DF2's formation energies haven't been checked against measurements.", "r²SCAN+rVV10": {"program": "VASP, shifted towards our DFT code", "charge": 0, "energy_eV": 4.41}, "HSE06": {"program": "our DFT code", "charge": 0, "energy_eV": 4.45, "by_charge_with_fermi_level_at_valence_band_top_eV": {"+1": 4.14, "0": 4.45, "−1": 4.97}}, "rev-vdW-DF2": {"program": "VASP, shifted towards our DFT code", "charge": 0, "energy_eV": 4.33}, "agreement": {"on_the_sign": "they agree", "spread_eV": 0.12, "spread_as_percent_of_the_mean_size": 3}}, "explaining_quantities": {"about": "These are for the first supercell, and the charges that came out stable, except those whose energy is only an estimate. Each functional relaxes from the last one's structure, and stops once it's predicted to gain under 8 meV more (16 in r²SCAN, after its first step), so distances may be a few hundredths of an Å off its own minimum, or still the last one's. One k-point can split bonds that should be equal, by as much as 6% for a soft centre in a narrow gap, and so a splitting of that size doesn't show a real distortion. A guest's move off its site may be false too. Orbitals are Kohn–Sham ones at the supercell's one k-point, which misses the band edges, and count from that functional's own valence-band top with no correction for the cell's charge, so they aren't transition levels. The nearest atoms needn't all be bonded.", "host_band_edges_on_r²SCAN+rVV10's_structure_with_the_mean_potentials_aligned": {"r²SCAN+rVV10": {"valence_band_top_eV": 0.0, "conduction_band_bottom_eV": 0.44}, "HSE06": {"valence_band_top_eV": -0.16, "conduction_band_bottom_eV": 0.44}}, "host_static_permittivity_in_r²SCAN_principal_values": [27.1, 157.0, 159.9], "r²SCAN+rVV10": {"moments_and_shares": "within VASP's atomic spheres", "nearest_atoms_of_the_replaced_atom_Å": {"Te": [2.98, 3.01, 3.02, 3.19, 3.2, 3.22]}, "by_charge": {"+1": {"nearest_atoms_Å": {"Te": [2.08, 2.08, 2.09, 4.13, 4.14, 4.15]}, "guest_off_its_site_Å": 1.34, "largest_move_of_a_host_atom_Å": 0.46, "the_cell's_moment_μB": 0, "highest_filled_orbital": {"eV": -0.38, "percent_on_the_guest": 2}, "lowest_empty_orbital": {"eV": 0.35, "percent_on_the_guest": 15}}, "0": {"nearest_atoms_Å": {"Te": [2.09, 2.1, 2.11, 4.16, 4.16, 4.16]}, "guest_off_its_site_Å": 1.33, "largest_move_of_a_host_atom_Å": 0.44, "the_cell's_moment_μB": 1, "moment_on_the_guest_μB": 0.24, "highest_filled_orbital": {"eV": 0.12, "percent_on_the_guest": 14}, "lowest_empty_orbital": {"eV": 0.43, "percent_on_the_guest": 9}}, "-1": {"nearest_atoms_Å": {"Te": [2.24, 2.25, 2.27, 3.54, 3.56, 3.67]}, "guest_off_its_site_Å": 0.57, "largest_move_of_a_host_atom_Å": 0.52, "the_cell's_moment_μB": 0, "highest_filled_orbital": {"eV": -0.04, "percent_on_the_guest": 13}, "lowest_empty_orbital": {"eV": 0.54, "percent_on_the_guest": 4}}}}, "HSE06": {"moments_and_shares": "Hirshfeld's and Voronoi's, in our DFT code", "nearest_atoms_of_the_replaced_atom_Å": {"Te": [2.96, 2.99, 3.0, 3.18, 3.2, 3.21]}, "by_charge": {"+1": {"nearest_atoms_Å": {"Te": [2.06, 2.07, 2.08, 4.12, 4.13, 4.16]}, "guest_off_its_site_Å": 1.36, "largest_move_of_a_host_atom_Å": 0.46, "the_cell's_moment_μB": 0, "highest_filled_orbital": {"eV": -0.36, "percent_on_the_guest": 2}, "lowest_empty_orbital": {"eV": 0.69, "percent_on_the_guest": 15}}, "0": {"nearest_atoms_Å": {"Te": [2.09, 2.1, 2.1, 4.16, 4.17, 4.21]}, "guest_off_its_site_Å": 1.3, "largest_move_of_a_host_atom_Å": 0.44, "the_cell's_moment_μB": 1, "moment_on_the_guest_μB": 0.39, "highest_filled_orbital": {"eV": 0.18, "percent_on_the_guest": 14}, "lowest_empty_orbital": {"eV": 0.77, "percent_on_the_guest": 9}}, "-1": {"nearest_atoms_Å": {"Te": [2.23, 2.24, 2.24, 3.54, 3.57, 3.67]}, "guest_off_its_site_Å": 0.57, "largest_move_of_a_host_atom_Å": 0.52, "the_cell's_moment_μB": 0, "highest_filled_orbital": {"eV": -0.02, "percent_on_the_guest": 14}, "lowest_empty_orbital": {"eV": 0.83, "percent_on_the_guest": 3}}}}, "DD-RSH-CAM": {"moments_and_shares": "Hirshfeld's and Voronoi's, in our DFT code", "nearest_atoms_of_the_replaced_atom_Å": {"Te": [2.97, 3.0, 3.01, 3.19, 3.2, 3.21]}, "by_charge": {"+1": {"nearest_atoms_Å": {"Te": [2.07, 2.07, 2.08, 4.11, 4.13, 4.14]}, "guest_off_its_site_Å": 1.35, "largest_move_of_a_host_atom_Å": 0.46, "the_cell's_moment_μB": 0, "highest_filled_orbital": {"eV": -0.39, "percent_on_the_guest": 2}, "lowest_empty_orbital": {"eV": 0.5, "percent_on_the_guest": 14}}, "0": {"nearest_atoms_Å": {"Te": [2.09, 2.1, 2.1, 4.16, 4.17, 4.19]}, "guest_off_its_site_Å": 1.3, "largest_move_of_a_host_atom_Å": 0.44, "the_cell's_moment_μB": 1, "moment_on_the_guest_μB": 0.37, "highest_filled_orbital": {"eV": 0.11, "percent_on_the_guest": 13}, "lowest_empty_orbital": {"eV": 0.57, "percent_on_the_guest": 8}}, "-1": {"nearest_atoms_Å": {"Te": [2.24, 2.25, 2.26, 3.54, 3.57, 3.67]}, "guest_off_its_site_Å": 0.57, "largest_move_of_a_host_atom_Å": 0.52, "the_cell's_moment_μB": 0, "highest_filled_orbital": {"eV": -0.08, "percent_on_the_guest": 12}, "lowest_empty_orbital": {"eV": 0.64, "percent_on_the_guest": 3}}}}}, "structure": {"host": {"relaxed_in": "r²SCAN+rVV10", "relaxed_by": "our DFT code", "cell": {"a": 7.526, "b": 4.339, "c": 10.692, "beta": 103.61}, "sites": [["Bi", "2m", 0.3967, 0, 0.1951], ["Sb", "2n", 0.1013, 0.5, 0.8084], ["Te", "1a", 0, 0, 0], ["Te", "1e", 0.5, 0.5, 0], ["Te", "2m", 0.2064, 0, 0.646], ["Te", "2n", 0.2771, 0.5, 0.3604]], "starting_structure": "an ordered model of a disordered alloy, made by putting other elements into a structure from the Materials Project or the Crystallography Open Database and relaxing it with the learned potential PET-OMat"}, "defect_in_r²SCAN+rVV10": {"supercell_vectors_Å": [[-7.526, 8.678, 0.004], [5.016, 4.339, 10.388], [2.51, 8.678, -10.393]], "the_16_nearest_atoms_from_the_guest_by_charge_Å": {"+1": [["Te", 1.01, -1.79, -0.34], ["Te", 0.99, 1.81, -0.25], ["Te", -2.07, 0.03, -0.28], ["Te", 2.47, 0.04, -3.32], ["Te", -1.17, -2.12, -3.36], ["Te", -1.17, 2.16, -3.34], ["Te", -1.22, -2.15, 3.37], ["Te", -1.22, 2.2, 3.36], ["Te", 2.53, 0.04, 3.42], ["Bi", 3.78, -2.01, 1.32], ["Bi", -3.65, -2.21, 1.39], ["Bi", 3.82, 2.13, 1.35], ["Sb", -0.11, -4.39, 1.36], ["Bi", -3.74, 2.3, 1.39], ["Sb", -0.12, 4.4, 1.41], ["Sb", -0.04, 0.08, -4.99]], "0": [["Te", 1.03, -1.79, -0.36], ["Te", 1.01, 1.82, -0.3], ["Te", -2.08, 0.01, -0.33], ["Te", -1.18, 2.16, 3.36], ["Te", -1.17, -2.15, 3.37], ["Te", -1.13, 2.15, -3.38], ["Te", 2.51, 0.03, -3.33], ["Te", -1.11, -2.16, -3.4], ["Te", 2.55, 0.01, 3.41], ["Bi", -3.6, -2.19, 1.4], ["Sb", -0.06, 4.3, 1.38], ["Bi", 3.79, -2.06, 1.33], ["Bi", -3.68, 2.24, 1.37], ["Sb", -0.03, -4.32, 1.36], ["Bi", 3.81, 2.11, 1.35], ["Te", -2.42, -4.34, -0.43]], "-1": [["Te", 1.03, -1.73, -0.99], ["Te", 1.01, 1.77, -0.96], ["Te", -2.02, 0.01, -1.03], ["Te", -1.15, -2.12, 2.59], ["Te", -1.14, 2.15, 2.6], ["Te", 2.57, 0.02, 2.61], ["Bi", -3.57, -2.13, 0.6], ["Sb", -0.02, 4.21, 0.6], ["Sb", 0.04, -4.22, 0.58], ["Bi", -3.63, 2.18, 0.57], ["Bi", 3.79, -2.09, 0.56], ["Bi", 3.78, 2.11, 0.57], ["Te", -1.08, 2.16, -4.16], ["Te", 2.53, 0.05, -4.09], ["Te", -1.06, -2.16, -4.17], ["Te", -2.38, -4.3, -1.19]]}}}, "notes": {"on all the methods": ["Charges from +1 to −1 were calculated, in a supercell of 50 atoms whose images lie 11.5 Å apart. There, at one mean-value k-point, away from Γ, VASP relaxed 60 defect structures with PBEsol, and then, with r²SCAN+rVV10, the best at each charge that the defect held. A relaxation stops, often at its first step in the second functional, once it is predicted to gain under 4 meV more in the first or 8 meV in the second (16 after its first step), and that gain is counted. One that runs out of steps may have up to 50 meV left. The size correction (after Kumagai and Oba) uses a static permittivity of 27 to 160 by axis. Across a direct gap of only 0.47 eV that permittivity may be too large, and so the correction too small. It may also be unconverged. Of the structures in PBEsol, 36 began from random distortions, at charges of +1, 0 and −1. Where PBEsol left other forms near the best there, the lowest few were relaxed in r²SCAN+rVV10 too. Last, four in PBEsol began from the best structure of a nearby charge. That stage found no clearly lower state that is counted.", "Only the nearest neighbours are listed, so longer bonds may be left out.", "Every value leaves out spin–orbit coupling, which in r²SCAN+rVV10 narrows the host's gap by 0.35 eV (78%).", "The host was relaxed with its symmetry kept. On a coarser k-mesh that both codes took, VASP's gap with the supercell's PAW files differs from our DFT code's in HSE06 by −0.069 eV (−11.4%), and in DD-RSH-CAM by −0.055 eV (−11.9%). The conduction-band bottom is set by our DFT code's gap, so depths below it from VASP's cells would change by as much against VASP's own.", "DD-RSH-CAM's share of exact exchange comes from the electronic permittivity in r²SCAN, and wasn't made self-consistent. Fitted to the screening in the random-phase approximation on r²SCAN's bands, its inverse range is 1.17 Å⁻¹.", "Spin–orbit coupling closes the host's gap in r²SCAN, or nearly does, and may invert its bands, so that gap's change may understate how far the edges move.", "The search can still miss a lower structure. In 91 settled defects of a random sample, twelve further random starting structures at each charge that they held lowered the least energy at some Fermi level by over 0.1 eV in 11, in r²SCAN's first supercell. The median of those falls was 0.4 eV (17% of the gap), and the largest 1.9 eV. Counting unstable charges too, 27 of 424 states fell by over 0.1 eV. This record's values include no such further random structures.", "To scale any error here, 0.1 eV is 17% of this crystal's gap in HSE06. The tests and other runs of ours that the methods' notes cite mostly used earlier builds of the programs."], "on r²SCAN+rVV10": ["Aligned by the mean electrostatic potential, HSE06's valence-band top lies 0.16 eV below r²SCAN+rVV10's, and its conduction-band bottom 0.01 eV above r²SCAN+rVV10's, whose gap is 0.44 eV with the supercell's settings. Unless it is said below, a deep level stays put while those edges move, so its depth changes by that edge's shift.", "With r²SCAN+rVV10, VASP also relaxed the states that are stable or nearly so in a larger supercell, of 100 atoms whose images lie 15.1 Å apart, and corrected them likewise. That changed their energies by +0.20 eV at +1, +0.07 eV at 0 and +0.05 eV at −1. In that cell they and the perfect crystal were last relaxed with four k-points in place of one, which by itself changed their energies by up to 0.04 eV. The results include those changes, while the structures and the relaxation that follows a capture are the first cell's. Any other charge takes the change of the nearest one that was repeated. Counting from the valence-band top, the first cell alone gave (+1/0) at 0.38 eV; (0/−1) at 0.44 eV. A still larger cell might move (+1/0) and the formation energy by up to as much again, either way.", "At a charge of −1, it has 3 Te at 2.26 Å, where Sb had 6 Te at 2.99 to 3.21 Å (of which 3 Te are now 3.54 to 3.67 Å away), and lies 0.6 Å off the site. At a charge of 0, with one unpaired electron and 41% of the atoms' spin on one C, it has 3 Te at 2.10 Å, where Sb had 6 Te at 2.99 to 3.21 Å (of which 3 Te are now 4.16 to 4.26 Å away), and lies 1.3 Å off the site. At a charge of +1, it has 3 Te at 2.09 Å, where Sb had 6 Te at 2.99 to 3.21 Å (of which 3 Te are now 4.18 to 4.25 Å away), and lies 1.3 Å off the site.", "These energies put the crystal 2 meV per atom above its competing phases of other formulas, which is within the functional's error, so it is taken as level with them, which narrows the chemical potentials' range or fixes them.", "At a charge of −1 the defect can capture a hole from the valence-band top, which frees 0.41 eV. The atoms then move, by 4.8 amu^½ Å in mass-weighted distance. Any error in HSE06's gap passes into these energies. With the atoms held, the captured hole's level lies near its band as the supercell's own run has that, which needn't be at the edge from which these energies count. So it may be mixed with that band's states, which would weaken the forces, and the relaxation energy, the phonons' energy, the Huang–Rhys factor, the barrier and any emission aren't settled. In our tests of an earlier version of this method in GaN, emission peaks were 0.15 to 0.9 eV too low, or 4 to 26% of its gap.", "The charge 0 is stable by only 0.08 eV, which is within this method's error, so it may not be stable at all.", "The chemical potentials rest on energies at 0 K in r²SCAN+rVV10, by our DFT code, of the elements, the host and any competing phases, each relaxed within its symmetry and searched for lower magnetic states in small cells. Those phases were picked from lists of known and predicted crystals by earlier calculations and learned potentials' estimates, so one may have been missed. Unmeasured cells that seem to be only the host with a little of the guest weren't counted."], "on HSE06": ["Our DFT code then relaxed the perfect cell and three of the defect's structures in HSE06, on the same lattice but without dispersion forces. The perfect cell's atoms moved by up to 0.05 Å, which gained 0.05 eV, and the defect's structures were given the same moves beforehand. The valence-band top and the gap of 0.63 eV are HSE06's by our DFT code for the crystal's own cell, whose atoms were relaxed likewise, but on a k-mesh and with its symmetry kept. That widened the gap by 0.03 eV.", "At each structure's end our DFT code searched for a lower electronic state, with the net spin free. The atoms were held in that search, so it can miss a state that is lower only once they have moved. For the states that count it found none more than 0.03 eV lower.", "With r²SCAN+rVV10, VASP also relaxed the states that are stable or nearly so in a larger supercell, of 100 atoms whose images lie 15.1 Å apart, and corrected them likewise. That changed their energies by +0.20 eV at +1, +0.07 eV at 0 and +0.05 eV at −1. In that cell they and the perfect crystal were last relaxed with four k-points in place of one, which by itself changed their energies by up to 0.04 eV. HSE06 wasn't run in that cell, and its energies at those charges are given the same changes. A still larger cell might move a level by up to as much again, either way. Any other charge takes the change of the nearest one that was repeated.", "As the Fermi level rises through the gap, the defect's charge goes from +1 to 0, then −1. (+1/0) lies 0.31 eV above the valence-band top and 0.33 eV below the conduction-band bottom. (0/−1) lies 0.52 eV above the valence-band top and 0.12 eV below the conduction-band bottom.", "Counting from the valence-band top, the study from r²SCAN+rVV10's energies, in HSE06's gap of 0.60 eV on r²SCAN's structure, has (+1/0) at 0.25 eV; (0/−1) at 0.41 eV.", "At a charge of −1, it has 3 Te at 2.24 Å, where Sb had 6 Te at 2.96 to 3.20 Å (of which 3 Te are now 3.54 to 3.67 Å away), and lies 0.6 Å off the site. At a charge of 0, with one unpaired electron and 39% of the atoms' spin on one C, it has 3 Te at 2.09 Å, where Sb had 6 Te at 2.96 to 3.20 Å (of which 3 Te are now 4.16 to 4.23 Å away), and lies 1.3 Å off the site. At a charge of +1, it has 3 Te at 2.07 Å, where Sb had 6 Te at 2.96 to 3.20 Å (of which 3 Te are now 4.23 to 4.28 Å away), and lies 1.4 Å off the site.", "The defect's own relaxation in HSE06 gained 0.05 eV at +1, 0.05 eV at 0 and 0.03 eV at −1.", "The charge 0 is stable by only 0.11 eV, which is within this method's error, so it may not be stable at all."], "on DD-RSH-CAM": ["Our DFT code then relaxed the perfect cell and three of the defect's structures in DD-RSH-CAM, on the same lattice but without dispersion forces. The perfect cell's atoms moved by up to 0.02 Å, which gained 0.00 eV, and the defect's structures were given the same moves beforehand. The valence-band top and the gap of 0.47 eV are DD-RSH-CAM's by our DFT code for the crystal's own cell, whose atoms were relaxed likewise, but on a k-mesh and with its symmetry kept. That widened the gap by 0.01 eV. DD-RSH-CAM's share of exact exchange falls from 100% at short range to 3% at long range, which is the inverse of the crystal's electronic permittivity, and is half way between at 0.4 Å.", "At each structure's end our DFT code searched for a lower electronic state, with the net spin free. The atoms were held in that search, so it can miss a state that is lower only once they have moved. For the states that count it found none more than 0.03 eV lower.", "With r²SCAN+rVV10, VASP also relaxed the states that are stable or nearly so in a larger supercell, of 100 atoms whose images lie 15.1 Å apart, and corrected them likewise. That changed their energies by +0.20 eV at +1, +0.07 eV at 0 and +0.05 eV at −1. In that cell they and the perfect crystal were last relaxed with four k-points in place of one, which by itself changed their energies by up to 0.04 eV. DD-RSH-CAM wasn't run in that cell, and its energies at those charges are given the same changes. A still larger cell might move a level by up to as much again, either way. Any other charge takes the change of the nearest one that was repeated.", "As the Fermi level rises through the gap, the defect's charge goes from +1 to 0, then −1. (+1/0) lies 0.17 eV above the valence-band top and 0.30 eV below the conduction-band bottom. (0/−1) lies 0.31 eV above the valence-band top and 0.16 eV below the conduction-band bottom.", "Counting from the valence-band top, the study from r²SCAN+rVV10's energies, in HSE06's gap of 0.6 eV, has (+1/0) at 0.25 eV; (0/−1) at 0.41 eV. That puts (+1/0) 0.35 eV and (0/−1) 0.19 eV below HSE06's conduction-band bottom.", "At a charge of −1, it has 3 Te at 2.25 Å, where Sb had 6 Te at 2.98 to 3.21 Å (of which 3 Te are now 3.54 to 3.67 Å away), and lies 0.6 Å off the site. At a charge of 0, with one unpaired electron and 37% of the atoms' spin on one C, it has 3 Te at 2.10 Å, where Sb had 6 Te at 2.98 to 3.21 Å (of which 3 Te are now 4.16 to 4.24 Å away), and lies 1.3 Å off the site. At a charge of +1, it has 3 Te at 2.07 Å, where Sb had 6 Te at 2.98 to 3.21 Å (of which 3 Te are now 4.22 to 4.28 Å away), and lies 1.4 Å off the site.", "The defect's own relaxation in DD-RSH-CAM gained 0.02 eV at +1, 0.02 eV at 0 and 0.01 eV at −1.", "At a charge of −1 the defect can capture a hole from the valence-band top, which frees 0.31 eV. The atoms then move, by 5.0 amu^½ Å in mass-weighted distance. Any error in DD-RSH-CAM's gap passes into these energies. With the atoms held, the captured hole's level lies near its band as the supercell's own run has that, which needn't be at the edge from which these energies count. So it may be mixed with that band's states, which would weaken the forces, and the relaxation energy, the phonons' energy, the Huang–Rhys factor, the barrier and any emission aren't settled. This hybrid's light, as it's calculated here, wasn't checked against measurement.", "The charge 0 is stable by only 0.07 eV, which is within this method's error, so it may not be stable at all."]}, "run_times": ["HSE06 single point, with a search for lower states, in our DFT code (50 atoms): 958 s on 8 vCPUs (Intel Xeon).", "HSE06 relaxation, with a search for lower states, in our DFT code, 4 runs (50 atoms): 434 to 969 s each on 8 vCPUs (AMD EPYC, Intel Xeon).", "HSE06 band edges of the host in our DFT code, 2 runs (10 atoms): 20 to 28 s each on 16 vCPUs (AMD EPYC).", "HSE06 relaxation of the host's own cell in our DFT code (10 atoms): 47 s on 8 vCPUs (AMD EPYC).", "DD-RSH-CAM single point, with a search for lower states, in our DFT code, 2 runs (50 atoms): 427 to 470 s each on 8 vCPUs (AMD EPYC).", "DD-RSH-CAM relaxation, with a search for lower states, in our DFT code, 4 runs (50 atoms): 390 to 1,710 s each on 8 vCPUs (AMD EPYC, Intel Xeon).", "DD-RSH-CAM band edges of the host in our DFT code, 2 runs (10 atoms): 23 to 28 s each on 16 vCPUs (AMD EPYC).", "DD-RSH-CAM relaxation of the host's own cell in our DFT code (10 atoms): 58 s on 8 vCPUs (AMD EPYC).", "HSE06 single point of a reference in our DFT code, 2 runs (2 to 4 atoms): 16 to 23 s each on 8 vCPUs (AMD EPYC).", "r²SCAN+rVV10 single point, with a search for lower states, in our DFT code, 4 runs (50 atoms): 61 to 137 s each on 8 vCPUs (AMD EPYC, Intel Xeon).", "r²SCAN+rVV10 single point of a reference in our DFT code, 2 runs (2 to 4 atoms): 4 to 18 s each on 8 vCPUs (AMD EPYC, Intel Xeon).", "G₀W₀ of the host in our DFT code (10 atoms): 39 s on 16 vCPUs (AMD EPYC).", "G₀W₀ of a doped supercell in our DFT code, 2 runs (50 atoms): 97 to 127 s each on 16 vCPUs (AMD EPYC)."]}